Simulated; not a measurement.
{"title": "Si₂Cl₆(g) → SiCl₃* + SiCl₃*, at neighbouring atoms of two dimers in one row (bare Si and bare Si) on otherwise H-covered Si(001)-2×1", "sort": "dissociative adsorption", "process": "epitaxy on Si from the vapour, or its doping, pretreatment or contamination", "equation": "Si₂Cl₆(g) → SiCl₃* + SiCl₃*", "surface": "H-covered Si(001)-2×1: rows of dimers, eight to a cell. Each dangling bond bears H, except at the reacting site. The site is neighbouring atoms of two dimers in one row (Si and Si), which are bare. What it costs to uncover a site isn't counted. In the equation, * marks a group on the surface.", "molecules": ["hexachlorodisilane"], "series": [{"series": "dissociative adsorption, as the reaction changes (crystal: Si; face: (001)-2×1; cover of the other sites: H; at neighbouring atoms of two dimers in one row (bare Si and bare Si))", "what_changes": "the reaction", "here": "Si₂Cl₆(g) → SiCl₃* + SiCl₃*"}, {"series": "dissociative adsorption, as the site changes (reaction: Si₂Cl₆(g) → SiCl₃* + SiCl₃*; crystal: Si; face: (001)-2×1; cover of the other sites: H)", "what_changes": "the site", "here": "at neighbouring atoms of two dimers in one row (bare Si and bare Si)"}], "method": {"slab": "The slab has 7 atomic layers, and was built at the bulk's r²SCAN+rVV10 lattice constants. Its lowest two layers are held, as is the underside's ending of H. The top's reconstruction and cover were chosen, and weren't tested against others. For this record DFT relaxed all but the 64 held atoms of the slab's 158 (Si₁₁₂H₄₆), in a periodic cell of 15.37 by 15.37 Å at 90° (2.36 nm²) that is 25 Å high.", "dft": "Plane-wave PAW DFT in our DFT code, with a cutoff of 510 eV (around which the plane waves fade out), the single k-point (0.25, 0.25), Gaussian smearing of 0.02 eV and a dipole correction. Each gas is one molecule in a box, at the same cutoff. Structures were converged on r²SCAN+rVV10's own forces, to 0.03 eV/Å unless a doubt says otherwise, by our optimiser, in which a learned potential only chooses the next point. Each energy is then a single point with a search for lower electronic states, magnetic ones included. The values in HSE06-D3(BJ), rev-vdW-DF2, RPBE and ωB97M-V are such single points on r²SCAN+rVV10's structures, and not those methods' own minima or saddles. RPBE has no dispersion term, so can put a state that dispersion binds, as it does a large adsorbed molecule, far too high.", "search": "Paths were searched with the potential PET-MAD (PET-MAD-S 1.6, learned from r²SCAN without spin), with D3(BJ) added. From 2 choices of reacting atoms it relaxed 240 poses with the bonds half made, tried to climb from 4 of them to saddles, and drove the bonds from 78 other starts, and found 0 paths. A path, or another reaction altogether, may exist.", "zero_point_terms": "They are harmonic, from the vibrations of 17 atoms at and around the reacting bonds, with all the others held. Each is for r²SCAN+rVV10's own states, and needn't suit a method whose value is between others."}, "known_errors": ["This sort of step missed our check against measurements. Against 3 measured activation energies of hydrides' and HCl's sticking on Si(001) and Ge(001), with zero-point terms added and the lowest of our mechanisms for each, r²SCAN+rVV10 was off by 0.33 eV on average (98% of their mean size), and too low in each. On the same structures the error was 0.26 eV (77%) in HSE06-D3(BJ), 0.21 eV (62%) in rev-vdW-DF2, 0.19 eV (57%) in RPBE. An apparent activation energy of sticking is only a rough measure of the saddle's energy from the gas.", "In 94 random steps of this kind, a second search with two to four times the tries found a path more than 0.1 eV lower, or one with no barrier, in 6, where barriers averaged 1.0 eV. Six slower ones hadn't ended, and neither search can find a mechanism that wasn't among its routes.", "On our structures, mostly of non-metals, VASP's single points repeated 133 of r²SCAN+rVV10's barriers to 0.008 eV on average (1% of their mean size), and 159 reaction energies to 0.012 eV (1%). A finer k-mesh moved such values by under 0.01 eV on average (under 1%), and by 0.17 eV at most.", "Energies are electronic ones, extrapolated to no smearing, with no zero-point, thermal or entropy terms and no spin–orbit coupling. They hold for this slab and coverage, and the slab's size wasn't varied for this case."], "reacting_bonds": {"where_the_product's_search_began": "SiCl₃ goes to a surface Si atom and SiCl₃ to the other", "bonds_to_form": ["Si159–Si11", "Si160–Si15"], "bonds_to_break": ["Si159–Si160"]}, "outcome": "No path for this step was found, so the barrier is unknown. One search ended thus: “The search with the potential found no path.” The product is the lowest that a separate search with the potential found, relaxed by DFT.", "values": [{"quantity": "barrier", "definition": "No path was found.", "eV": null}, {"quantity": "reaction energy", "definition": "The energy of the surface after the step less that of the reactants apart. It's negative where the step releases energy.", "eV": {"r²SCAN+rVV10": -2.98, "HSE06-D3(BJ)": -3.36, "rev-vdW-DF2": -2.97, "RPBE": -1.45, "ωB97M-V": -3.54}, "agreement": "The slab's 4 methods with dispersion agree on the sign, and span 0.57 eV, or 19% of r²SCAN+rVV10's value. RPBE, without dispersion, has the same sign as r²SCAN+rVV10.", "zero_point_term_to_add_eV": {"r²SCAN+rVV10": 0.04}}], "states": {"about": "All of these are r²SCAN+rVV10's, unless a key names another method. An atom's number is its place in the cell, and a bonded neighbour is any atom within about 1.3 times the sum of the covalent radii, which at a saddle can be a mere contact. Energies count from the surface before the step, with any arriving gas far away. Stiff vibrations are the harmonic ones above 1300 cm⁻¹, of the atoms around the reacting bonds alone. Bader's charges are left out where their basins were doubtful, and on a slab with covalent bonds between like atoms, where their signs can mislead. Löwdin's are on another scale, and are too positive by the electrons that their orbitals miss, as their mean shows. Atoms' moments are Hirshfeld's. A slab's gap and edges are those of the whole thin slab at its k-points, surface states and underside included, so they aren't the material's own. Those points omit Γ, so they can overstate even the slab's gap, and serve only to compare states. Where a molecule has no bound empty level, its LUMO is a state of its box. The dipole is the whole cell's, and is positive where its positive end is on top.", "in_order": [{"state": "the surface before the step", "is": "a minimum", "stiff_vibrations_per_cm": [2157, 2160], "bonded_neighbours_Å": {"Si11": "Si27 2.34, Si23 2.34, Si12 2.40", "Si15": "Si31 2.34, Si27 2.34, Si16 2.40"}, "loewdin_charges_e": {"Si11": 0.03, "Si15": 0.02, "mean of all atoms": 0.04}, "moments_muB": {"cell": 0.0, "Si15": -0.57, "Si11": 0.57}, "gap_eV": {"r²SCAN+rVV10": 1.24, "HSE06-D3(BJ)": 1.55}, "band_edges_from_the_vacuum_eV": {"r²SCAN+rVV10": {"highest_filled": -5.13, "lowest_empty": -3.89}, "HSE06-D3(BJ)": {"highest_filled": -5.3, "lowest_empty": -3.74}}, "dipole_e_Å": 0.19}, {"state": "the arriving gas", "is": "a molecule of Si₂Cl₆", "lengths_Å": {"Si159–Si160": 2.33}, "bonded_neighbours_Å": {"Si159": "Cl164 2.03, Cl166 2.03, Cl165 2.03, Si160 2.33", "Si160": "Cl161 2.03, Cl162 2.03, Cl163 2.03, Si159 2.33"}, "loewdin_charges_e": {"Si159": 0.91, "Si160": 0.91, "mean of all atoms": 0.08}, "homo_lumo_gap_eV": {"r²SCAN+rVV10": 6.07, "HSE06-D3(BJ)": 6.81}}, {"state": "the surface after the step", "is": "a minimum", "energy_eV": -2.98, "lengths_Å": {"Si159–Si11": 2.33, "Si160–Si15": 2.34, "Si159–Si160": 4.67}, "stiff_vibrations_per_cm": [2169, 2174], "bonded_neighbours_Å": {"Si11": "Si159 2.33, Si23 2.37, Si27 2.38, Si12 2.41", "Si15": "Si160 2.34, Si31 2.36, Si27 2.36, Si16 2.42", "Si159": "Cl166 2.05, Cl165 2.05, Cl164 2.06, Si11 2.33", "Si160": "Cl162 2.04, Cl161 2.05, Cl163 2.06, Si15 2.34"}, "loewdin_charges_e": {"Si11": -0.02, "Si15": -0.03, "Si159": 0.92, "Si160": 0.91, "mean of all atoms": 0.04}, "gap_eV": {"r²SCAN+rVV10": 1.96, "HSE06-D3(BJ)": 2.42}, "band_edges_from_the_vacuum_eV": {"r²SCAN+rVV10": {"highest_filled": -5.65, "lowest_empty": -3.69}, "HSE06-D3(BJ)": {"highest_filled": -5.92, "lowest_empty": -3.5}}, "dipole_e_Å": -0.16}]}, "structures": {"about": "Positions in Å of the reacting groups and the atoms that hold them, with the vacuum along +z. The slab is periodic in its plane, so two bonded atoms may be printed a cell apart. The minima and saddles are r²SCAN+rVV10's.", "the surface before the step": "Si11 8.42 7.68 14.94; Si12 10.82 7.68 14.99; Si15 8.43 11.54 14.92; Si16 10.82 11.54 14.98; Si23 7.79 5.76 13.76; Si27 7.77 9.61 13.79; Si31 7.79 13.47 13.76", "the surface after the step": "Si11 8.47 7.66 15.00; Si12 10.88 7.69 14.95; Si15 8.39 11.57 14.98; Si16 10.81 11.54 15.01; Si23 7.81 5.74 13.78; Si27 7.78 9.61 13.82; Si31 7.80 13.48 13.74; Si159 8.23 7.32 17.30; Si160 7.20 11.86 16.98; Cl161 6.01 10.24 17.38; Cl162 8.37 12.31 18.59; Cl163 5.87 13.42 16.80; Cl164 9.43 5.73 17.83; Cl165 8.99 8.89 18.38; Cl166 6.35 6.84 17.93"}, "run_times": ["relaxations with the learned potential PET-MAD and D3(BJ) (158 atoms): 51 s on 8 vCPUs (AMD EPYC).", "r²SCAN+rVV10 relaxation in our DFT code, with the learned potential PET-MAD choosing the steps, 6 runs (158 to 166 atoms): 43 to 257 s each on 16 vCPUs (AMD EPYC, Intel Xeon).", "r²SCAN+rVV10 single point in our DFT code, with a search for lower electronic states, 6 runs (158 to 166 atoms): 205 to 313 s each on 16 vCPUs (AMD EPYC).", "search for the step's paths with the learned potential PET-MAD and D3(BJ), 2 runs (166 atoms): 5,512 to 34,343 s each on 16 vCPUs (AMD EPYC, Intel Xeon).", "search for the lowest product with the learned potential PET-MAD and D3(BJ) (166 atoms): 490 s on 16 vCPUs (AMD EPYC).", "r²SCAN+rVV10 relaxation of a molecule in our DFT code, with the learned potential PET-MAD choosing the steps (8 atoms): 15 s on 8 vCPUs (AMD EPYC).", "r²SCAN+rVV10 single point of a molecule in our DFT code, with a search for lower electronic states (8 atoms): 18 s on 8 vCPUs (AMD EPYC).", "rev-vdW-DF2 single point of a molecule in our DFT code, with a search for lower electronic states (8 atoms): 18 s on 8 vCPUs (AMD EPYC).", "RPBE single point of a molecule in our DFT code, with a search for lower electronic states (8 atoms): 8 s on 8 vCPUs (AMD EPYC).", "HSE06-D3(BJ) single point of a molecule in our DFT code, with a search for lower electronic states (8 atoms): 22 s on 8 vCPUs (AMD EPYC).", "ωB97M-V single point of a molecule in our DFT code, with a search for lower electronic states (8 atoms): 125 s on 8 vCPUs (Intel Xeon).", "rev-vdW-DF2 single point in our DFT code, with a search for lower electronic states, 2 runs (158 to 166 atoms): 103 to 177 s each on 16 vCPUs (AMD EPYC).", "RPBE single point in our DFT code, with a search for lower electronic states, 2 runs (158 to 166 atoms): 117 to 225 s each on 16 vCPUs (AMD EPYC, Intel Xeon).", "HSE06-D3(BJ) single point in our DFT code, with a search for lower electronic states (158 atoms): 20 s on one H200.", "ωB97M-V single point in our DFT code, with a search for lower electronic states (158 atoms): 78 s on one H200.", "HSE06-D3(BJ) single point in our DFT code, with a search for lower electronic states (166 atoms): 1,037 s on 16 vCPUs (Intel Xeon).", "ωB97M-V single point in our DFT code, with a search for lower electronic states (166 atoms): 74 s on one H100.", "r²SCAN+rVV10 force constants by finite differences in our DFT code, 2 runs (158 to 166 atoms): 1,216 to 2,165 s each on 16 vCPUs (AMD EPYC).", "r²SCAN+rVV10 force constants by finite differences in our DFT code (8 atoms): 120 s on 8 vCPUs (AMD EPYC)."]}